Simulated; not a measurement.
{"film": "amorphous In–Ga oxide (In:Ga = 3:1)", "defect": "none", "method": "Plane-wave PAW DFT in VASP 6.6.1, with the potentials In_d, Ga_d_GW, Zn, O and H, at 450 eV, in a periodic amorphous cell of about 72 metal atoms, made self-consistent at the one k-point (¼, ¼, ¼). Each run begins with a rough one in PBEsol, which in a charged cell gives a BRMIX warning, as it starts from neutral atoms. Every run is a single point at a structure that r²SCAN relaxed in our DFT code, in a cell that a learned potential had quenched. r²SCAN and LAK are meta-GGAs, and HSE06 is a screened hybrid. A shift is a core electron's binding energy, as XPS sees it, less its element's mean in the perfect cell. An initial-state shift has no hole, and is that of the depth of r²SCAN's 1s level, for the metals too. A shift with the hole comes from the cost in total energy of taking an electron from one atom's O 1s, In 3d, Ga 2p or Zn 2p shell and out of the cell, while the valence electrons relax, without spin, and the atoms and the other core electrons are held. That cost less the 1s level's depth is set against its mean over eight O, or two atoms of that metal, drawn at random from the perfect cell, and the difference is added to the initial-state shift. So a cell's drawn atoms of one element have the same mean shift in every method, and the methods' agreement on the metals is partly by construction. The crystals were relaxed in r²SCAN in VASP, and then run likewise. In, Ga and Zn count as bonded to O within 2.65, 2.35 and 2.5 Å, and to H within 2.45, 2.2 and 2.25, and H to O within 1.3.", "film's_making": "The film is modelled by 8 cubic, periodic and stoichiometric cells of 180 atoms, with no surface and no hydrogen of their own. A learned potential cooled each from a melt, at 10 K/ps from 1,900 to 700 K, at no pressure. r²SCAN relaxed the cells to zero pressure, though a cube keeps a shear stress of about 1 GPa, and aged them: it put a vacancy (neutral, and +2) or a proton at each O, or a hydride beside each metal atom, relaxed, undid that and relaxed again, and kept any form that was over 0.04 eV lower with no O–O or metal–metal bond. A wider search can still find lower ones. A sputtered or ALD film isn't made so, and its structure may differ.", "known_errors": "An initial-state shift can have the wrong sign beside a defect: in our first 450 or so defects, r²SCAN's hole added 0.4 to 1.0 eV at a hydroxyl, and took 0.3 to 1.0 eV from a metal with trapped electrons, 0.2 ± 0.1 from a hydride's metal and 0.1 ± 0.2 from an O beside a vacancy. Beside a charged defect that was alone, with no free carriers, the shifts would be roughly 0.2 eV higher for each positive charge and lower for each negative one, which can be 100% of them, and that isn't added. The few drawn atoms leave the zero of the shifts with a hole unsure by about 0.04 eV, or 8% of a shift of 0.5 eV. In five defects' cells, a cutoff of 600 eV or four k-points moved r²SCAN's shifts by at most 0.01 eV, or 2% of their mean size. Between gases, such shifts were within about 5% of those of PySCF with all electrons, though each metal had only two or three gases. No larger cell was tried, and no second code has repeated a film.", "lab_check": "Against hydroxyls' measured O 1s shifts in eight crystalline hydroxides and oxyhydroxides, r²SCAN's were 14% (0.16 eV) off on average, mostly too small, which passes our bar of 25%. LAK's and HSE06's were 12% off. In amorphous InGaZnO₄, ZnGa₂O₄ and ZnAl₂O₄, seven separations of O 1s from a metal's line, less the same in that metal's own oxide, were 92% (0.23 eV) off in r²SCAN, which misses that bar, though the sources themselves scatter by 0.1 to 0.3 eV. The shifts of metal–metal bonds in GaSe and InSe had the right sign and were 33% too small, but are too few for a test. No shift at a vacancy or a hydride was checked.", "series": "XPS shifts: perfect cells of amorphous In–Ga oxide (In:Ga = 3:1)", "cell": {"name": "cell 2", "atoms": "In54 Ga18 O108", "side_Å": 13.36, "film's_density_g/cm³": 6.51}, "atoms": [{"line": "In 3d of atom 42", "neighbours": "O at 2.07, 2.07, 2.09, 2.09 and 2.29 Å; nearest metal In at 3.12 Å", "initial-state_shift_in_r²SCAN_eV": -0.19, "shift_with_the_hole_eV": {"r²SCAN": -0.16, "LAK": -0.17, "HSE06": -0.16}}, {"line": "In 3d of atom 45", "neighbours": "O at 2.07, 2.10, 2.14, 2.22 and 2.29 Å; nearest metal Ga at 3.03 Å", "initial-state_shift_in_r²SCAN_eV": -0.09, "shift_with_the_hole_eV": {"r²SCAN": -0.13, "LAK": -0.12, "HSE06": -0.12}}, {"line": "Ga 2p of atom 56", "neighbours": "O at 1.81, 1.81, 1.87 and 1.88 Å; nearest metal In at 2.98 Å", "initial-state_shift_in_r²SCAN_eV": -0.37, "shift_with_the_hole_eV": {"r²SCAN": -0.36, "LAK": -0.37, "HSE06": -0.37}}, {"line": "Ga 2p of atom 68", "neighbours": "O at 1.79, 1.84, 1.85 and 1.91 Å; nearest metal In at 2.98 Å", "initial-state_shift_in_r²SCAN_eV": -0.19, "shift_with_the_hole_eV": {"r²SCAN": -0.19, "LAK": -0.19, "HSE06": -0.19}}, {"line": "O 1s of atom 76", "neighbours_(and_how_many_O_each_metal_has)": "Ga at 1.81 Å (4 O), Ga at 1.99 Å (5 O), In at 2.10 Å (6 O)", "initial-state_shift_in_r²SCAN_eV": 0.01, "shift_with_the_hole_eV": {"r²SCAN": 0.19, "LAK": 0.17, "HSE06": 0.2}}, {"line": "O 1s of atom 87", "neighbours_(and_how_many_O_each_metal_has)": "Ga at 1.85 Å (4 O), In at 2.12 Å (4 O), In at 2.17 Å (6 O)", "initial-state_shift_in_r²SCAN_eV": 0.28, "shift_with_the_hole_eV": {"r²SCAN": 0.35, "LAK": 0.36, "HSE06": 0.37}}, {"line": "O 1s of atom 88", "neighbours_(and_how_many_O_each_metal_has)": "Ga at 1.86 Å (4 O), Ga at 1.88 Å (4 O), In at 2.43 Å (6 O)", "initial-state_shift_in_r²SCAN_eV": 0.22, "shift_with_the_hole_eV": {"r²SCAN": 0.27, "LAK": 0.3, "HSE06": 0.26}}, {"line": "O 1s of atom 97", "neighbours_(and_how_many_O_each_metal_has)": "In at 2.07 Å (6 O), In at 2.15 Å (6 O), In at 2.26 Å (6 O)", "initial-state_shift_in_r²SCAN_eV": -0.49, "shift_with_the_hole_eV": {"r²SCAN": -0.73, "LAK": -0.74, "HSE06": -0.75}}, {"line": "O 1s of atom 99", "neighbours_(and_how_many_O_each_metal_has)": "In at 2.00 Å (5 O), In at 2.07 Å (5 O), In at 2.10 Å (6 O)", "initial-state_shift_in_r²SCAN_eV": -0.29, "shift_with_the_hole_eV": {"r²SCAN": -0.18, "LAK": -0.19, "HSE06": -0.19}}, {"line": "O 1s of atom 100", "neighbours_(and_how_many_O_each_metal_has)": "Ga at 1.89 Å (4 O), In at 2.29 Å (5 O), In at 2.34 Å (5 O), In at 2.36 Å (6 O)", "initial-state_shift_in_r²SCAN_eV": 0.17, "shift_with_the_hole_eV": {"r²SCAN": 0.04, "LAK": 0.05, "HSE06": 0.04}}, {"line": "O 1s of atom 165", "neighbours_(and_how_many_O_each_metal_has)": "Ga at 1.87 Å (4 O), Ga at 2.05 Å (5 O), In at 2.10 Å (5 O)", "initial-state_shift_in_r²SCAN_eV": 0.07, "shift_with_the_hole_eV": {"r²SCAN": 0.2, "LAK": 0.21, "HSE06": 0.2}}, {"line": "O 1s of atom 176", "neighbours_(and_how_many_O_each_metal_has)": "In at 2.08 Å (5 O), In at 2.08 Å (5 O), In at 2.13 Å (6 O)", "initial-state_shift_in_r²SCAN_eV": 0.17, "shift_with_the_hole_eV": {"r²SCAN": 0.02, "LAK": 0.01, "HSE06": 0.03}}], "initial-state_shifts_of_all_its_atoms_in_r²SCAN_eV": {"In": {"atoms": 54, "standard_deviation": 0.26, "least": -0.59, "most": 0.61, "mean_by_neighbours,_where_three_or_more_have_them": {"the 20 with 5 O": 0.0, "the 31 with 6 O": -0.01}}, "Ga": {"atoms": 18, "standard_deviation": 0.25, "least": -0.37, "most": 0.61, "mean_by_neighbours,_where_three_or_more_have_them": {"the 12 with 4 O": 0.01, "the 6 with 5 O": -0.03}}, "O": {"atoms": 108, "standard_deviation": 0.33, "least": -0.99, "most": 0.83, "mean_by_neighbours,_where_three_or_more_have_them": {"the 20 with In2Ga": -0.2, "the 3 with In2Ga2": 0.28, "the 22 with In3": -0.23, "the 26 with In3Ga": 0.24, "the 25 with In4": 0.02, "the 10 with InGa2": 0.08}}}, "mean_binding_energy_of_O_1s_less_a_metal_line's,_less_the_same_in_its_crystalline_oxide_eV": {"In 3d, against In₂O₃": {"r²SCAN": -0.01, "LAK": 0.01, "HSE06": -0.02}, "Ga 2p, against β-Ga₂O₃": {"r²SCAN": -0.47, "LAK": -0.4, "HSE06": -0.46}}, "mean_seconds_for_one_hole_on_16_vCPUs,_with_the_last_two_starting_from_r²SCAN's_orbitals": {"the start in PBEsol": 277, "r²SCAN": 440, "LAK": 665, "HSE06": 2582}, "run_times": ["r²SCAN ground state, with core levels and field gradients, in VASP (180 atoms): 739 s on 16 vCPUs (AMD EPYC).", "single points with a core hole in r²SCAN, then LAK, then HSE06, in VASP, 12 runs (180 atoms): 2,945 to 6,093 s each on 16 vCPUs (AMD EPYC, Intel Xeon).", "LAK ground state, with core levels and field gradients, in VASP (180 atoms): 1,140 s on 16 vCPUs (AMD EPYC).", "HSE06 ground state, with core levels and field gradients, in VASP (180 atoms): 3,364 s on 16 vCPUs (AMD EPYC)."]}